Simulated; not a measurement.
{"formula": "La2Al3Sn3", "space_group": "Pmmm", "property": "optical response and colour of a metal", "method": {"name": "r²SCAN", "program": "dft", "known_error": "In our tests on 21 metals, its reflectance near 633 nm missed the measured one by 4 percentage points in the median, but by 19 to 28 in copper, TiN and AuAl₂, and in an earlier test by 38 in VN."}, "notes": ["The spectrum is that of independent particles, without local fields or spin–orbit coupling. The free electrons' damping isn't calculated, but taken as 0.1 eV. The transitions between bands are smeared by 0.1 eV, and their lifetimes, which would smooth peaks and dips, are left out.", "A reflectance is a flat surface's at normal incidence, and the colour is that of its mirror reflection in daylight. They and ε are means over polarisations. The film is free-standing and has that mean ε, and the sunlight is AM1.5G. The sphere is far smaller than the wavelength, and a value for a range is a mean over photon energy.", "r²SCAN misplaces the f levels of La, so the transitions from or to them are unreliable.", "The lowest plasmon is taken as the first energy at which ε₁ rises through zero with an ε₂ under 2, or under 5 if that zero is sharp. The strongest peak of energy loss can lie far higher. Over 8 eV ε₁ often grazes zero, so the plasmon can be many eV wide, and another zero could have counted. Its energy hasn't been tested against measurement."], "values": {"unscreened_plasma_energy_of_free_electrons_eV": 5.81, "least_unscreened_plasma_energy_over_polarisations_eV": 5.17, "polarisation_of_plasmon_and_onset": "along a", "lowest_plasmon_eV": 13.47, "interband_onset_eV": null, "reflectance_percent": {"450 nm": 66, "550 nm": 69, "633 nm": 71, "650 nm": 72}, "permittivity_at_633_nm": {"ε1": -16, "ε2": 21}, "interband_ε2": {"0.5 eV": 71, "0.75 eV": 57, "1 eV": 51, "1.25 eV": 40, "1.5 eV": 34, "2 eV": 20, "3 eV": 11, "5 eV": 7.1}, "plasmonic_quality_−ε1/ε2_at_633_nm": 0.75, "colour_CIELAB": {"L*": 87, "a*": 1, "b*": 3, "C*": 3}, "sunlight_absorbed_by_an_opaque_piece_percent": 27, "daylight_through_a_10_nm_film_percent": 21, "width_of_hyperbolic_range_eV": 0.0, "absorption_of_a_small_sphere_in_water_um2_per_um3": {"400 to 700 nm": 14, "700 to 1350 nm": 3.0}, "mean_interband_ε2_from_800_to_2500_nm": 49}, "structure": {"cell": {"a": 4.569, "b": 4.586, "c": 9.52}, "sites": [["La", "2q", 0, 0, 0.2478], ["Al", "1b", 0.5, 0, 0], ["Al", "2t", 0.5, 0.5, 0.2181], ["Sn", "1d", 0.5, 0, 0.5], ["Sn", "1e", 0, 0.5, 0], ["Sn", "1g", 0, 0.5, 0.5]], "relaxed_in": "r²SCAN", "starting_structure": "a guess, made by putting other elements into another crystal's structure, and relaxing or resizing it with learned potentials"}, "ground_state": {"method": "r²SCAN", "program": "dft", "energy_above_hull_meV_per_atom": 109, "magnetic_order": "none"}, "notes_on_the_results": {"notes": ["The free electrons' plasma energy is 5.81 eV (6.4 along a, 5.8 along b and 5.2 along c). The plasmon is given for light polarised along a, where the crystal conducts best. With the transitions between bands, the lowest plasmon lies at 13.47 eV, where that polarisation's ε₁ rises through zero and ε₂, with the free electrons' part, is 0.21.", "For light polarised along a, the ε₂ of the transitions between bands is already over 1 at 0.3 eV, the lowest energy that is looked at, so no onset is given. A clear window, in which it stays under 1 just above the plasmon, is looked for only where the plasmon lies under 5 eV.", "The absorption of a small sphere of it in water has no strong, clear peak between 0.5 and 5 eV, but rises to 74 μm² per μm³ by 5 eV. The sphere's plasmon needs ε₁ near −3.5 and a small ε₂."]}, "run_times": {"this_property": ["r²SCAN single point with independent-particle optics (8 atoms, 294 k-points, 147-point k-mesh for the optics, 117 bands, k·p interpolation between the k-points): 61 s on 4 vCPUs (AMD EPYC)."]}}